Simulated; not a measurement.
{"material": "amorphous SiO₂/largely crystalline HfO₂ with an oxide layer of 50% Ca and 50% Dy", "family": "dipole layers between amorphous silica and largely crystalline hafnia", "design": {"dopant": "Ca", "codopant": "Dy", "share": 50}, "added_cations_1e14_per_cm2": {"Ca": 3.63, "Dy": 3.63}, "method": "Learned potentials made this structure. NEP89 quenched the two films, and PET-MAD relaxed them, and then, with every mass set to 25 u, melted the middle of the stack at 5000 K, held it at 3200 K for 4.5 ps, cooled it to 1400 K in 9 ps and then to 100 K, and relaxed it. r²SCAN in our DFT code at 500 eV (PAW, Γ point, dipole correction) then relaxed it for up to 12 steps, towards 0.12 eV/Å. Atoms tagged 0 stayed where the potentials put them, and those tagged 2 moved as one body. The undoped stacks' and crystalline oxides' values were calculated beforehand in our DFT code, with the same PAW files. A threshold shift is the vacuum step of a blank, which is the same stack with a layer of HfO₂, less this stack's. The learned potential is poor for open 4f shells, so it melted Y in place of Dy, and only the DFT relaxation tells the two apart. There Dy is trivalent, with its 4f electrons held in the core, so their levels are left out of the gap.", "check_against_measurements": "This method missed its check: for six elements, differences between mean shifts were 0.32 V off, where 0.25 was allowed and predicting no change gives 0.44. That supports a large change's direction, and not its size. The other quantities are unchecked. No measured shift was compared for Ca. Measured with Dy alone, in other stacks: about −0.25 V from a 1 nm cap, of which an unknown share reached the interface (Van Elshocht et al., Journal of Vacuum Science and Technology B 27, 209, 2009).", "limits": "There is no silicon channel, gate metal or fixed charge, and the layer was put at the interface by hand. The potentials have no explicit long-range electrostatics. PET-MAD's energies favour large dipoles more than r²SCAN's do, so it probably exaggerates differences between layers. The slab's free faces can set its gap. The melt's height is fixed by an assumed volume for each oxide, which the added thickness mostly repeats.", "note": "This is one small glass. Its step scatters from glass to glass by 0.6 to 1.2 V, depending on the layer, so only the mean of many is a prediction. A state's shares are as our DFT code divides it among the atoms, and another division would give other shares.", "caution": "Some of these results are doubtful; see the notes after them.", "zero_of_the_shifts": "The blank only adds HfO₂ to HfO₂, which should shift nothing, yet its vacuum step lies 0.26 ± 0.05 V from that of the stack with no layer, for an unknown cause. So the zero of these shifts is unsure by about that much, and those from the blank were mostly more negative than the measured ones.", "threshold_shift_of_all_cells_V": {"mean": -0.68, "standard_error": 0.082, "cells": 128, "mean_from_the_stack_with_no_layer": -0.415}, "r2SCAN": {"vacuum_step_hafnia_less_silica_eV": -0.352, "slab_gap_eV": 3.916, "highest_filled_state_shares": {"O": 0.94, "Si": 0.0, "Hf": 0.03, "Dy": 0.01, "Ca": 0.02}, "lowest_empty_state_shares": {"O": 0.65, "Si": 0.11, "Hf": 0.09, "Dy": 0.07, "Ca": 0.08}, "threshold_shift_V": -1.265, "largest_force_left_eV_per_angstrom": 0.298, "dopants": {"Ca": {"effective_coordination_number": 4.58, "oxygen_bond_angstrom": 2.322, "share_of_its_oxygens_on_Si": 0.18, "share_of_its_oxygens_on_Hf": 0.82}, "Dy": {"effective_coordination_number": 5.2, "oxygen_bond_angstrom": 2.255, "share_of_its_oxygens_on_Si": 0.25, "share_of_its_oxygens_on_Hf": 0.75}}, "Si_O_Si_bridges": 46, "oxygens_on_one_Si": 5, "O_O_bonds": 0}, "structure_from_the_learned_potentials": {"cell_angstrom": [10.5, 10.5, 29.0], "elements": "O O O O Si O Si O O O O O Si O O Si Si Si O Si Si O O O Si O Si O O Si O O O Si O O O O O Si Si O O Si O O O O O Si Si O O O O O O Si Si O Si O O O Si Si O O Si O O Si O O Hf Hf O O O O O O O O O Hf Hf O Hf O Hf Hf Hf Hf O O Hf O Hf O O O O O O O O Hf Hf O Hf Hf Hf O O O Hf O O O O O O Hf O Hf O O O O O O Hf Hf O O O Hf O O O O Hf Hf O O Dy O O Ca Ca O Dy O O Ca O O Dy Ca O Dy", "tags": "101100001101111010111001000011101101111100010001011101000000111001010010112112121122211212111222212212111212222211222221211211111212212111122212111111111111111111", "positions_angstrom": [[3.548, 8.772, 9.73], [8.443, 6.073, 7.857], [5.574, 7.224, 10.164], [5.122, 9.263, 11.793], [9.724, 2.888, 8.339], [2.887, 0.908, 8.043], [4.263, 3.494, 7.011], [10.034, 6.24, 5.848], [0.382, 9.444, 10.309], [1.583, 7.406, 18.304], [4.219, 4.968, 6.344], [9.949, 6.539, 10.272], [3.434, 1.81, 9.304], [6.715, 4.576, 12.693], [3.2, 6.3, 10.692], [7.697, 0.242, 5.868], [2.169, 1.315, 12.006], [8.454, 5.959, 6.224], [7.459, 8.019, 11.962], [2.397, 5.907, 12.036], [8.172, 8.716, 13.274], [3.634, 6.554, 8.206], [2.22, 6.694, 6.042], [2.439, 2.133, 10.579], [1.938, 1.7, 6.957], [7.77, 4.581, 5.634], [6.352, 8.117, 6.128], [4.83, 7.526, 5.984], [7.775, 5.064, 10.216], [6.291, 8.458, 10.96], [6.934, 2.6, 10.873], [3.028, 2.708, 6.255], [8.901, 8.738, 8.907], [9.021, 5.585, 9.302], [8.655, 2.882, 7.151], [9.194, 1.877, 9.462], [6.156, 8.984, 16.218], [3.423, 5.521, 13.171], [0.612, 0.842, 12.184], [8.453, 1.933, 10.891], [7.491, 9.409, 8.512], [9.236, 10.458, 5.425], [0.541, 7.594, 7.942], [10.14, 10.177, 11.594], [6.641, 9.567, 5.396], [3.904, 3.24, 8.603], [10.012, 4.357, 8.973], [6.72, 9.617, 9.903], [6.643, 8.289, 7.711], [4.01, 7.198, 9.645], [7.615, 4.063, 11.492], [9.745, 9.114, 12.796], [7.672, 0.173, 7.503], [1.17, 4.892, 11.633], [0.144, 10.117, 7.71], [0.609, 8.67, 5.541], [5.844, 3.1, 6.84], [0.024, 8.908, 8.79], [0.727, 7.261, 6.342], [7.322, 1.73, 5.316], [10.492, 6.056, 11.759], [5.428, 1.238, 15.856], [1.248, 7.13, 12.369], [1.306, 0.767, 5.785], [0.179, 10.134, 6.079], [4.004, 9.923, 10.791], [0.671, 2.4, 7.758], [9.27, 5.774, 12.687], [3.73, 6.478, 6.608], [7.495, 7.1, 5.582], [4.494, 0.784, 10.026], [7.357, 3.101, 6.223], [10.102, 5.447, 20.084], [0.375, 8.798, 15.848], [7.444, 7.118, 23.256], [3.822, 3.499, 19.244], [2.117, 6.815, 15.397], [8.591, 1.868, 23.683], [9.204, 3.538, 18.293], [8.918, 3.62, 21.87], [7.512, 1.308, 19.349], [9.441, 7.031, 17.66], [3.341, 5.364, 23.681], [0.944, 3.615, 21.678], [0.904, 8.868, 23.636], [2.701, 0.381, 19.74], [0.952, 10.244, 17.133], [8.593, 8.866, 23.684], [7.832, 3.259, 19.638], [6.192, 3.62, 21.671], [5.521, 10.092, 14.817], [6.042, 3.258, 16.328], [2.988, 6.927, 19.521], [7.444, 3.618, 23.257], [3.347, 8.872, 23.68], [6.151, 8.87, 23.625], [4.783, 8.87, 22.15], [3.86, 3.357, 17.266], [10.035, 8.869, 22.161], [3.346, 1.869, 23.68], [9.922, 5.362, 15.472], [3.663, 3.618, 21.863], [9.316, 8.849, 20.09], [6.154, 5.404, 16.388], [2.336, 4.96, 19.64], [3.667, 7.119, 21.87], [4.657, 3.552, 14.875], [4.783, 1.87, 22.15], [7.446, 0.117, 23.257], [0.902, 1.87, 23.638], [10.034, 1.869, 22.162], [2.196, 3.617, 23.26], [9.198, 0.268, 19.447], [0.802, 10.463, 19.113], [8.916, 7.121, 21.865], [6.146, 5.369, 23.628], [2.196, 7.118, 23.261], [6.193, 7.117, 21.669], [0.945, 7.121, 21.677], [7.522, 5.399, 19.724], [3.666, 0.121, 21.864], [3.006, 0.021, 17.747], [9.311, 10.358, 17.471], [2.201, 0.118, 23.262], [4.384, 1.704, 20.026], [8.803, 6.955, 19.543], [2.833, 2.07, 13.247], [9.917, 2.066, 20.127], [1.023, 4.501, 17.43], [0.899, 5.373, 23.629], [7.07, 7.69, 18.488], [8.589, 5.371, 23.68], [4.78, 5.368, 22.152], [6.038, 5.889, 18.399], [6.15, 1.871, 23.624], [6.179, 3.631, 18.413], [4.333, 6.984, 17.998], [0.612, 3.815, 19.314], [3.705, 8.94, 19.992], [8.919, 0.118, 21.871], [0.945, 0.117, 21.681], [6.194, 0.118, 21.671], [0.664, 6.339, 16.732], [10.03, 5.372, 22.156], [4.726, 5.356, 19.951], [2.816, 10.305, 11.808], [1.754, 8.508, 14.222], [7.773, 3.342, 15.449], [8.705, 0.416, 11.384], [3.942, 5.598, 15.576], [9.946, 3.214, 16.209], [9.013, 3.189, 11.804], [8.065, 5.389, 14.463], [7.252, 9.96, 13.749], [2.072, 2.356, 19.323], [4.602, 3.642, 12.719], [3.523, 9.835, 14.723], [1.079, 1.403, 16.101], [3.206, 1.845, 15.645], [5.09, 9.169, 18.179], [8.237, 7.699, 14.526], [8.338, 8.568, 16.593]]}, "structure_after_r2SCAN": {"cell_angstrom": [10.5, 10.5, 29.0], "elements": "O O O O Si O Si O O O O O Si O O Si Si Si O Si Si O O O Si O Si O O Si O O O Si O O O O O Si Si O O Si O O O O O Si Si O O O O O O Si Si O Si O O O Si Si O O Si O O Si O O Hf Hf O O O O O O O O O Hf Hf O Hf O Hf Hf Hf Hf O O Hf O Hf O O O O O O O O Hf Hf O Hf Hf Hf O O O Hf O O O O O O Hf O Hf O O O O O O Hf Hf O O O Hf O O O O Hf Hf O O Dy O O Ca Ca O Dy O O Ca O O Dy Ca O Dy", "tags": "101100001101111010111001000011101101111100010001011101000000111001010010112112121122211212111222212212111212222211222221211211111212212111122212111111111111111111", "positions_angstrom": [[3.604, 8.812, 9.658], [8.443, 6.073, 7.857], [5.531, 7.197, 10.183], [5.123, 9.275, 11.79], [9.724, 2.888, 8.339], [2.887, 0.908, 8.043], [4.263, 3.494, 7.011], [10.034, 6.24, 5.848], [0.423, 9.448, 10.274], [1.531, 7.314, 18.028], [4.219, 4.968, 6.344], [9.94, 6.537, 10.236], [3.422, 1.815, 9.295], [6.774, 4.602, 12.735], [3.072, 6.404, 10.668], [7.697, 0.242, 5.868], [2.14, 1.286, 11.938], [8.454, 5.959, 6.224], [7.477, 7.98, 11.865], [2.34, 5.727, 11.94], [8.242, 8.658, 13.156], [3.634, 6.554, 8.206], [2.22, 6.694, 6.042], [2.374, 2.106, 10.512], [1.938, 1.7, 6.957], [7.77, 4.581, 5.634], [6.352, 8.117, 6.128], [4.83, 7.526, 5.984], [7.788, 5.008, 10.19], [6.274, 8.441, 10.93], [6.964, 2.656, 11.012], [3.028, 2.708, 6.255], [8.898, 8.748, 8.919], [9.005, 5.57, 9.288], [8.655, 2.882, 7.151], [9.147, 1.891, 9.444], [6.063, 8.752, 15.833], [3.414, 5.233, 12.971], [0.588, 0.838, 12.148], [8.42, 1.934, 10.895], [7.491, 9.409, 8.512], [9.236, 10.458, 5.425], [0.541, 7.594, 7.942], [10.134, 10.179, 11.532], [6.641, 9.567, 5.396], [3.904, 3.24, 8.603], [10.012, 4.357, 8.973], [6.674, 9.613, 9.876], [6.643, 8.289, 7.711], [3.978, 7.215, 9.64], [7.872, 4.202, 11.634], [9.797, 9.049, 12.674], [7.672, 0.173, 7.503], [1.118, 4.743, 11.458], [0.144, 10.117, 7.71], [0.609, 8.67, 5.541], [5.844, 3.1, 6.84], [0.024, 8.908, 8.79], [0.727, 7.261, 6.342], [7.322, 1.73, 5.316], [10.443, 5.889, 11.671], [5.495, 1.035, 15.733], [1.135, 6.892, 12.382], [1.306, 0.767, 5.785], [0.179, 10.134, 6.079], [4.013, 9.939, 10.754], [0.671, 2.4, 7.758], [9.101, 5.469, 12.423], [3.73, 6.478, 6.608], [7.495, 7.1, 5.582], [4.504, 0.828, 10.041], [7.357, 3.101, 6.223], [10.117, 5.363, 19.734], [0.433, 8.673, 15.581], [7.475, 7.035, 22.904], [3.855, 3.418, 18.957], [2.219, 6.737, 15.134], [8.623, 1.786, 23.332], [9.238, 3.499, 17.94], [8.949, 3.537, 21.519], [7.54, 1.265, 18.976], [9.396, 6.912, 17.278], [3.372, 5.282, 23.329], [0.975, 3.533, 21.326], [0.936, 8.785, 23.284], [2.688, 0.309, 19.434], [0.918, 10.176, 16.827], [8.624, 8.784, 23.332], [7.899, 3.199, 19.328], [6.224, 3.538, 21.319], [5.532, 10.0, 14.54], [6.084, 3.065, 16.124], [2.954, 6.838, 19.218], [7.475, 3.536, 22.905], [3.378, 8.789, 23.328], [6.182, 8.787, 23.273], [4.814, 8.788, 21.799], [3.88, 3.298, 16.971], [10.066, 8.786, 21.81], [3.378, 1.786, 23.328], [10.002, 5.264, 15.104], [3.694, 3.536, 21.511], [9.336, 8.76, 19.725], [6.193, 5.272, 16.121], [2.355, 4.872, 19.325], [3.699, 7.036, 21.519], [4.774, 3.314, 14.636], [4.814, 1.788, 21.798], [7.478, 0.034, 22.905], [0.934, 1.787, 23.287], [10.066, 1.787, 21.811], [2.228, 3.534, 22.909], [9.2, 0.198, 19.124], [0.786, 10.426, 18.792], [8.947, 7.039, 21.514], [6.178, 5.287, 23.276], [2.228, 7.036, 22.91], [6.225, 7.034, 21.317], [0.977, 7.039, 21.325], [7.542, 5.325, 19.393], [3.698, 0.038, 21.512], [2.978, -0.038, 17.411], [9.3, 10.282, 17.146], [2.233, 0.035, 22.91], [4.386, 1.603, 19.683], [8.828, 6.868, 19.195], [2.875, 2.01, 13.139], [9.916, 2.007, 19.777], [1.083, 4.455, 17.081], [0.93, 5.29, 23.277], [7.06, 7.614, 18.154], [8.62, 5.288, 23.328], [4.812, 5.285, 21.801], [6.034, 5.807, 18.11], [6.182, 1.789, 23.272], [6.17, 3.548, 18.17], [4.29, 6.847, 17.685], [0.644, 3.744, 18.953], [3.677, 8.86, 19.633], [8.951, 0.036, 21.519], [0.976, 0.035, 21.33], [6.226, 0.035, 21.319], [0.683, 6.287, 16.391], [10.062, 5.289, 21.804], [4.74, 5.278, 19.647], [2.769, 10.266, 11.711], [1.818, 8.438, 14.002], [7.817, 3.214, 15.27], [8.691, 0.381, 11.31], [3.9, 5.322, 15.398], [10.031, 3.116, 15.853], [9.131, 3.092, 11.807], [7.972, 5.321, 14.5], [7.378, 9.92, 13.66], [2.09, 2.283, 18.971], [4.817, 3.475, 12.499], [3.527, 9.832, 14.499], [1.084, 1.311, 15.784], [3.245, 1.676, 15.439], [4.919, 9.059, 17.74], [8.318, 7.59, 14.348], [8.253, 8.517, 16.367]]}, "notes_on_the_results": {"known_limit": "Where our DFT code holds a lanthanide's 4f shell in the core, it uses pslibrary's PAW files with an added f projector. That projector was set by agreement with VASP, so a repeat in VASP isn't wholly independent. "}, "run_times": ["melt and quench of 2 cells with the learned potential PET-MAD, 64 runs (162 atoms): 2,986 to 5,353 s each on 4 vCPUs (AMD EPYC, Intel Xeon).", "r²SCAN relaxation in our DFT code, 128 runs (162 atoms): 137 to 1,012 s each on 16 vCPUs (AMD EPYC, Intel Xeon).", "HSE06 single point in our DFT code, 4 runs (162 atoms): 480 to 729 s each on 16 vCPUs (AMD EPYC)."]}